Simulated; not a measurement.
{"formula": "NbO(PO4)", "space_group": "Pnma", "property": "effective masses", "method": {"name": "r²SCAN without spin–orbit coupling or phonons, as the bare bands' conductivity masses, averaged over each edge's carriers at 300 K", "program": "The DFT code and BoltzTraP2 26.3.1"}, "notes": ["A carrier's mass is the harmonic mean over directions.", "The distance to the next band is the least at one k-point, among the states within 0.1 eV of the edge.", "Coordinates of k are in the reciprocal axes of the conventional cell.", "The remaining notes are on the crystal's structure and ground state.", "A crystal with this formula and space group has been made, but this one began from another, predicted structure, and needn't have the same arrangement of atoms.", "In a wide-gap oxide of Ti, V, Nb, Ta, Mo or W, the gap in r²SCAN is typically 0 to 15% below the measured edge of absorption, by our tests."], "caution": "Some of these results are doubtful; see the notes after them.", "values": {"electron_mass_mₑ": 4.0, "electron_masses_by_direction_mₑ": {"along a": 2.9, "along c": 4.5, "along b": 5.4}, "electron_density_of_states_mass_mₑ": 6.7, "effective_density_of_conduction_states_at_300_K_per_cm3": 4.3e+20, "conduction_bottom_at": "near k = (0, 0, 0.17)", "distance_to_the_next_conduction_band_eV": 0.0, "hole_mass_mₑ": 2.4, "hole_masses_by_direction_mₑ": {"along b": 1.3, "along c": 3.6, "along a": 5.5}, "hole_density_of_states_mass_mₑ": 4.9, "effective_density_of_valence_states_at_300_K_per_cm3": 2.7e+20, "valence_top_at": "zone-boundary point k = (0, 0, 0.5)", "distance_to_the_next_valence_band_eV": 0.0}, "structure": {"cell": {"a": 7.553, "b": 6.466, "c": 7.504}, "sites": [["Nb", "4c", 0.1533, 0.25, 0.2409], ["P", "4c", 0.3774, 0.25, 0.6199], ["O", "4c", 0.0461, 0.25, 0.9938], ["O", "4c", 0.2128, 0.25, 0.4979], ["O", "4c", 0.3795, 0.25, 0.1758], ["O", "8d", 0.1263, 0.5581, 0.2381]], "relaxed_in": "r²SCAN", "starting_structure": "a calculated one from the Materials Project"}, "ground_state": {"method": "r²SCAN", "program": "dft", "energy_above_hull_meV_per_atom": 11, "magnetic_order": "none"}, "notes_on_the_results": {"notes": ["Two bands meet at the valence top, to within 5 meV.", "The remaining notes are on the crystal's structure and ground state.", "The crystal lies 11 meV per atom above another structure of this formula, a measured one (COD 8103499) in space group P2_1/c."], "on_the_method": {"known_error": "We have no test on bands as narrow as its electrons', whose masses depend strongly on the functional, and whose real carriers often hop as small polarons, while in our tests the holes' masses of nine semiconductors were 13% off HSE06's."}}, "run_times": {"this_property": ["r²SCAN single point with band energies, 6 runs (28 atoms, 36 k-points): from 7 s (bands at 39 k-points) to 45 s (bands at 320 k-points) on 16 vCPUs, summing to 2.3 min.", "r²SCAN single point with band energies (28 atoms, 36 k-points, bands at 2 k-points): 16 s on 4 vCPUs (Intel Xeon).", "BoltzTraP2, band interpolation and Boltzmann transport (28 atoms, 14 bands, 612 irreducible k-points): 14 s on 4 vCPUs (AMD EPYC).", "Together these used 38 vCPU-minutes."]}}